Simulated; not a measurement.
{"formula": "MgTiIrAl", "space_group": "F-43m", "property": "point defect", "of": {"defect": "Ti vacancy"}, "method": {"name": "DD-RSH-CAM supercell at one k-point, with the atoms held where r²SCAN left them after a search in PBEsol, and corrected for its size", "program": "VASP 6.6.1, with our DFT code for the band gap and the permittivities, and pydefect 0.10.1 for the correction"}, "notes": ["Charges from +2 to −4 were calculated, in a supercell of 52 atoms whose images lie 9.8 Å apart. There, at one mean-value k-point, away from Γ, VASP relaxed ten defect structures with PBEsol, and then, with r²SCAN, the best at each charge that the defect held. A relaxation stops, often at its first step in the second functional, once it is predicted to gain under 4 meV more in the first or 8 meV in the second, and that gain is counted. One that runs out of steps may have up to 50 meV left. The size correction (after Kumagai and Oba) uses a static permittivity of 36.", "The remaining notes are on the crystal's structure and ground state.", "In an intermetallic compound, boride, carbide or silicide of a transition metal, the gap in r²SCAN can be too wide as well as too narrow."], "caution": "Some of these results are doubtful; see the notes after them.", "values": {"host_band_gap_eV": 1.44, "stable_charges": null, "transition_levels": [{"charges": "0/-1", "above_valence_band_eV": null, "below_conduction_band_eV": null}, {"charges": "-1/-2", "above_valence_band_eV": null, "below_conduction_band_eV": null}, {"charges": "-2/-3", "above_valence_band_eV": null, "below_conduction_band_eV": null}, {"charges": "-3/-4", "above_valence_band_eV": null, "below_conduction_band_eV": null}]}, "structure": {"cell": {"a": 6.215}, "sites": [["Mg", "4a", 0, 0, 0], ["Ti", "4c", 0.25, 0.25, 0.25], ["Ir", "4b", 0.5, 0.5, 0.5], ["Al", "4d", 0.75, 0.75, 0.75]], "relaxed_in": "r²SCAN", "starting_structure": "a calculated one from the Open Quantum Materials Database"}, "ground_state": {"method": "r²SCAN", "program": "our DFT code", "energy_above_hull_meV_per_atom": 7, "magnetic_order": "none"}, "notes_on_the_results": {"notes": ["VASP then ran DD-RSH-CAM on one of the defect's structures and on the perfect cell, with the atoms held. Those are the states that were stable in r²SCAN or might become so, and the hybrid hasn't tested any other charge. The valence-band top is the perfect cell's highest level, moved by r²SCAN's step from its k-point to the true top, and the gap of 1.4 eV is DD-RSH-CAM's by our DFT code. These values leave out spin–orbit coupling, which narrows the ground state's gap by 0.07 eV. DD-RSH-CAM's share of exact exchange falls from 100% at short range to 5% at long range, which is the inverse of the crystal's electronic permittivity, and is half way between at 0.3 Å. Where a band edge is made of d levels whose shell isn't full, DD-RSH-CAM's gap can be far too wide: by 1 to 3 eV in the monoxides from MnO to NiO (Liu et al., 2020, J. Phys.: Condens. Matter 32, 015502). In our tests it is 0.7 eV too wide in TiO₂, whose shell is empty, and in LiCoO₂, whose cobalt has no moment, it is 6.5 eV where HSE06 gives 4.2.", "As the Fermi level rises through the gap, the defect's charge seems to go from 0 to −1, then −2, then −3, then −4. (0/−1) isn't settled: at a charge of 0, a further hole may well be held like the one before it, but this method can't show by how much. (−1/−2) isn't settled: at a charge of −1, a further hole may well be held like the one before it, but this method can't show by how much. (−2/−3) isn't settled: at a charge of −2, a further hole may well be held like the one before it, but this method can't show by how much. (−3/−4) isn't settled: at a charge of −3, its hole might trap itself in so polar a crystal, and no distortion that would trap it was calculated. It isn't known whether the defect can turn positive.", "Counting from the valence-band top, the study from r²SCAN's energies, in HSE06's gap of 1.6 eV, has (0/−1) not settled; (−1/−2) not settled; (−2/−3) not settled; (−3/−4) not settled. Not all of that study's levels are settled.", "At a charge of −4, its 4 nearest Mg (at first 2.69 Å away) move about 0.8 Å inwards, its 4 nearest Ir (at first 2.69 Å away) move about 0.1 Å outwards, and its 6 nearest Al (at first 3.11 Å away) move about 0.15 Å outwards."], "on_the_method": {"known_error": "This sort of defect wasn't checked systematically, but donors' levels deeper than 0.1 eV were 0.4 eV from measured ones on average, and anion vacancies' 0.2 eV."}}, "run_times": {"this_property": ["Our DFT code, r²SCAN DFPT permittivity and Born charges with their ground state (4 atoms, 7×7×7 k-mesh, further k-points of its own for the field's response): 12 s on 4 vCPUs (AMD EPYC).", "Our DFT code, RPA@r²SCAN dielectric matrix at one q-point with its ground state (4 atoms, 2×2×2 k-mesh, 539 empty bands, 150 eV screening cutoff): 7 s on 4 vCPUs (Intel Xeon).", "Our DFT code, DD-RSH-CAM single point (4 atoms, 6×6×6 k-mesh): 9 s on 16 vCPUs (AMD EPYC).", "Our DFT code, DD-RSH-CAM's screened stand-in single point with band energies (4 atoms, 6×6×6 k-mesh, bands at 2 k-points): 16 s on 16 vCPUs (Intel Xeon).", "Our DFT code, r²SCAN single point (4 atoms, 6×6×6 k-mesh): 4 s on 4 vCPUs (Intel Xeon).", "Our DFT code, HSE06 single point with band energies (4 atoms, 6×6×6 k-mesh, bands at 2 k-points): 13 s on 16 vCPUs (Intel Xeon).", "Our DFT code, r²SCAN single point with band energies (4 atoms, 7×7×7 k-mesh, bands at 4 k-points): 5 s on 4 vCPUs (Intel Xeon).", "Our DFT code, r²SCAN DFPT Γ-point phonons, permittivity and Born charges with their ground state (4 atoms, 7×7×7 k-mesh, further k-points of its own for the field's response): 17 s on 4 vCPUs (Intel Xeon).", "pydefect, finite-size charge corrections, 10 runs: 2 to 3 s each on 4 vCPUs, summing to 22 s.", "Its runs, timed or not, include those on the perfect crystal, and the semilocal search for the defect's structures."]}}